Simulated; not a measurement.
{"material": "amorphous Al₅₀Si₅₀ oxynitride with 38% N", "nominal_atomic_percent": {"Al": 20.24, "N": 22.62, "O": 36.9, "Si": 20.24}, "how_its_cells_were_made": "The learned potential PET-MAD-S 1.6 cooled 6 melts of about 100 atoms (starting temperature 3800 to 4200 K) at 83 to 92 K/ps, with its pressure corrected to DFT's, to 45% of their starting temperature, and then to 300 K in a few ps. VASP, in r²SCAN+rVV10 without spin, then relaxed each glass's atoms and volume at 0 K. Springs kept the hot anions from pairing. So fast a quench leaves more disorder than a real glass has, and the composition may really crystallise or unmix.", "cell": "Number 1 of 6. One cell's values scatter about the glass's.", "atoms_in_the_cell": {"Al": 20, "N": 22, "O": 37, "Si": 20}, "structure": {"method": "A learned potential's quench, last relaxed in r²SCAN+rVV10 by our DFT code.", "cubic_cell_side_angstrom": 10.606, "positions_angstrom": {"Al": [[5.76, 10.46, 9.79], [0.96, 2.35, 5.15], [8.86, 5.79, 9.63], [7.24, 3.89, 2.57], [7.79, 8.45, 0.34], [5.72, 6.64, 3.17], [1.44, 1.71, 8.28], [3.54, 0.92, 3.03], [8.93, 10.21, 5.16], [9.76, 3.2, 1.04], [0.82, 10.46, 4.47], [1.38, 4.42, 2.32], [5.79, 9.37, 4.25], [3.23, 6.65, 8.44], [6.13, 2.96, 7.12], [8.53, 6.98, 6.92], [0.34, 6.61, 7.82], [8.81, 2.65, 9.31], [0.15, 7.44, 4.84], [9.98, 9.39, 2.38]], "N": [[6.65, 3.55, 0.91], [4.18, 1.9, 1.58], [9.11, 1.69, 0.25], [4.52, 8.89, 5.52], [0.86, 2.88, 1.56], [0.69, 8.44, 1.4], [8.7, 10.17, 6.99], [1.92, 1.37, 3.83], [7.9, 9.89, 9.76], [2.02, 7.16, 4.66], [10.11, 9.08, 4.18], [6.46, 0.74, 0.64], [6.63, 2.27, 3.09], [1.88, 7.69, 7.89], [6.89, 5.67, 9.53], [7.58, 7.86, 8.18], [10.3, 0.95, 5.51], [2.18, 0.3, 1.32], [0.85, 10.58, 7.98], [2.61, 2.25, 9.61], [5.97, 10.02, 7.96], [1.72, 2.71, 6.78]], "O": [[6.72, 5.21, 3.65], [2.8, 5.04, 2.96], [9.23, 5.75, 7.93], [6.29, 8.26, 3.07], [4.49, 6.51, 4.32], [8.91, 7.08, 0.55], [0.47, 3.8, 4.15], [2.71, 9.43, 3.35], [7.52, 6.68, 5.57], [3.71, 6.55, 10.07], [7.28, 10.44, 4.48], [3.01, 4.76, 8.15], [6.25, 4.52, 6.37], [9.31, 4.16, 10.18], [9.9, 1.97, 8.12], [4.75, 3.98, 9.86], [4.99, 0.43, 3.97], [5.93, 8.06, 10.39], [9.94, 6.16, 3.97], [6.53, 1.85, 5.86], [5.23, 6.28, 1.57], [3.07, 4.7, 5.52], [4.88, 7.45, 7.95], [3.57, 8.45, 1.18], [0.88, 5.31, 6.81], [7.09, 3.06, 8.77], [8.54, 4.21, 5.1], [10.12, 7.61, 6.5], [9.03, 4.05, 2.54], [3.4, 9.8, 7.77], [10.47, 0.45, 2.63], [4.1, 0.05, 10.1], [4.55, 2.63, 7.68], [1.87, 9.54, 5.72], [0.49, 5.65, 1.46], [8.46, 9.66, 1.51], [0.12, 6.62, 9.68]], "Si": [[6.34, 4.13, 9.99], [5.88, 2.08, 1.51], [3.29, 1.2, 0.25], [9.68, 4.61, 4.01], [7.19, 5.15, 5.27], [6.39, 1.3, 4.39], [1.88, 9.32, 7.49], [1.12, 1.39, 2.23], [0.08, 6.98, 0.67], [3.7, 3.32, 8.84], [2.1, 4.33, 6.75], [7.61, 9.56, 8.11], [4.74, 9.16, 7.2], [6.27, 7.1, 8.89], [4.53, 7.29, 0.59], [10.04, 0.57, 7.21], [2.95, 8.56, 4.84], [2.22, 9.19, 1.68], [3.05, 5.82, 4.34], [8.11, 0.41, 0.44]]}}, "density": {"method": "The volume that VASP's r²SCAN+rVV10 gave after the learned potential's quench.", "known_error": "It was 4% from the measured density (root mean square) in 45 oxide glasses and dense films.", "g_per_cm3": 2.79}, "thermal_conductivity": {"method": "Calculated by the harmonic theory of Allen and Feldman, in r²SCAN+rVV10 without spin, by our plane-wave PAW DFT code. That relaxed the cell's atoms again at its volume, to 0.003 eV/Å, and found its force constants by perturbation theory, at 500 eV and Γ. They were interpolated to 4×4×4 wavevectors, with the long-ranged forces of the Born charges. A mode's diffusivity sums its couplings to the others by the heat flux, and we gave that sum's delta function a Gaussian's standard deviation of 1.6 meV, which is four spacings of the lower half of the modes. The modes have Bose–Einstein statistics, and the structure is frozen at every temperature. Anharmonicity, the long free paths of sound waves, any electrons' heat and a film's interfaces are left out.", "known_error": "It usually reads low, and it failed its check on films. For about 55 bulk oxide glasses at room temperature, it gave a median 0.8 of the measured value, and 0.65 to 1.1 for eight in ten. About a quarter of those were measured as diffusivities, which we multiplied by our own heat capacities. For 19 oxide and nitride films the median was 0.8 too, but that range was 0.5 to 1.6, and it predicted the changes between one laboratory's films no better than assuming none. In–Zn and In–Ga–Zn oxides read 0.45 to 0.75, and no oxide of Hf or Zr could be checked. Other temperatures are nearly unchecked, and the cold values can be much lower still, as Si₃N₄'s was at 100 K.", "at_300_k_w_per_m_k": 1.19, "along_x_y_and_z_at_300_k_w_per_m_k": [1.2, 1.15, 1.2], "by_temperature_w_per_m_k": {"100 K": 0.484, "150 K": 0.742, "200 K": 0.935, "250 K": 1.08, "300 K": 1.19, "400 K": 1.33, "500 K": 1.41, "600 K": 1.47}}, "dielectric_response": {"method": "Perturbation theory in r²SCAN+rVV10 by our DFT code, on a shifted 2×2×2 mesh, with the ions' part from the harmonic modes at Γ. One soft mode can dominate that part in a cell.", "known_error": "These weren't themselves checked against measurements. In 356 oxide cells both constants were a median 2% above those of a method in VASP, whose static constant erred by about 25% against measured oxides. That one was 1.6 to 1.8 times too high for five of nine films with much La or Zr, and only 0.4 to 0.6 of the four highest measured constants, those of Nb₂O₅, SrTa₂O₆, LaLuO₃ and a bismuth borate.", "electronic_dielectric_constant": 3.03, "static_dielectric_constant": 7.41, "mean_born_charges_e": {"Al": 2.7, "N": -2.19, "O": -1.86, "Si": 3.15}}, "run_times": ["r²SCAN+rVV10 relaxation, perturbation theory with a field and Allen–Feldman sums in our DFT code (99 atoms): 436 s on 16 vCPUs (AMD EPYC)."]}